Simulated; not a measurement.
{"material": "amorphous SiO₂/largely crystalline HfO₂ with an oxide layer of 75% Ta and 25% Mg", "family": "dipole layers between amorphous silica and largely crystalline hafnia", "design": {"dopant": "Mg", "codopant": "Ta", "share": 75}, "added_cations_1e14_per_cm2": {"Mg": 1.81, "Ta": 5.44}, "method": "Learned potentials made this structure. NEP89 quenched the two films, and PET-MAD relaxed them, and then, with every mass set to 25 u, melted the middle of the stack at 5000 K, held it at 3200 K for 4.5 ps, cooled it to 1400 K in 9 ps and then to 100 K, and relaxed it. r²SCAN at 500 eV (PAW, Γ point, dipole correction) then relaxed it for up to 12 steps, towards 0.12 eV/Å. Atoms tagged 0 stayed where the potentials put them, and those tagged 2 moved as one body. The undoped stacks' and crystalline oxides' values were calculated beforehand in the DFT code, with the same PAW files. A threshold shift is the vacuum step of a blank, which is the same stack with a layer of HfO₂, less this stack's.", "check_against_measurements": "This method missed its check: for six elements, differences between mean shifts were 0.32 V off, where 0.25 was allowed and predicting no change gives 0.44. That supports a large change's direction, and not its size. The other quantities are unchecked.", "limits": "There is no silicon channel, gate metal or fixed charge, and the layer was put at the interface by hand. The potentials have no explicit long-range electrostatics. PET-MAD's energies favour large dipoles more than r²SCAN's do, so it probably exaggerates differences between layers. The slab's free faces can set its gap. The melt's height is fixed by an assumed volume for each oxide, which the added thickness mostly repeats.", "note": "This is one small glass. Its step scatters from glass to glass by 0.6 to 1.2 V, depending on the layer, so only the mean of many is a prediction. A state's shares are as the DFT code divides it among the atoms, and another division would give other shares.", "zero_of_the_shifts": "The blank only adds HfO₂ to HfO₂, which should shift nothing, yet its vacuum step lies 0.26 ± 0.05 V from that of the stack with no layer, for an unknown cause. So the zero of these shifts is unsure by about that much, and those from the blank were mostly more negative than the measured ones. This layer's mean shift is negative from the blank and positive from the stack with no layer, so the calculation doesn't show which way it moves a threshold.", "threshold_shift_of_all_cells_V": {"mean": -0.148, "standard_error": 0.067, "cells": 127, "mean_from_the_stack_with_no_layer": 0.116}, "r2SCAN": {"vacuum_step_hafnia_less_silica_eV": -2.155, "slab_gap_eV": 3.405, "highest_filled_state_shares": {"Si": 0.02, "O": 0.95, "Hf": 0.02, "Ta": 0.01, "Mg": 0.0}, "lowest_empty_state_shares": {"Si": 0.0, "O": 0.35, "Hf": 0.05, "Ta": 0.59, "Mg": 0.01}, "threshold_shift_V": 0.611, "largest_force_left_eV_per_angstrom": 0.162, "dopants": {"Mg": {"effective_coordination_number": 4.34, "oxygen_bond_angstrom": 2.054, "share_of_its_oxygens_on_Si": 0.3, "share_of_its_oxygens_on_Hf": 0.4}, "Ta": {"effective_coordination_number": 4.81, "oxygen_bond_angstrom": 1.93, "share_of_its_oxygens_on_Si": 0.12, "share_of_its_oxygens_on_Hf": 0.67}}, "Si_O_Si_bridges": 45, "oxygens_on_one_Si": 6, "O_O_bonds": 0}, "structure_from_the_learned_potentials": {"cell_angstrom": [10.5, 10.5, 29.0], "elements": "Si O Si Si Si O O O O Si O O Si O O O O O Si O O Si O O Si Si O Si O Si O O O O Si O O Si O Si O O O Si Si O Si Si Si O Si O O O Si O O O O O O O O Si O O O O O Si O O Hf O Hf O O O O O O Hf O O O Hf Hf O Hf O O Hf Hf Hf O O Hf O Hf O O Hf Hf Hf O Hf O O O Hf O O Hf Hf Hf O O O O O O Hf O O Hf O O O O O O O O O O Hf O O Hf Hf O O O O O O O O O O O Ta O Ta O O Ta O O Mg Ta Mg O Ta Ta O O O O", "tags": "0000100111000100000111001101100111011011100001101100001110011011110010002212121222122121222221112111211221222211221221211221112222211111121111111111111111111111111111111", "positions_angstrom": [[8.664, 9.329, 6.091], [10.185, 8.838, 6.03], [7.684, 6.596, 5.944], [7.259, 2.282, 8.37], [8.959, 8.369, 11.058], [2.057, 10.131, 6.012], [5.978, 1.662, 7.576], [2.472, 5.799, 11.187], [4.559, 7.132, 11.876], [2.865, 2.421, 8.853], [9.453, 3.037, 5.097], [3.985, 9.291, 7.487], [4.941, 5.082, 6.117], [10.181, 0.107, 9.286], [10.035, 4.465, 7.346], [1.264, 8.725, 8.076], [8.048, 9.364, 7.611], [1.68, 3.224, 8.143], [7.469, 8.053, 8.411], [3.277, 9.29, 12.482], [3.548, 7.323, 9.331], [2.209, 10.414, 11.972], [6.226, 5.941, 5.601], [8.746, 0.332, 5.481], [5.309, 4.351, 8.999], [3.864, 6.365, 10.611], [8.416, 2.32, 7.255], [9.051, 0.695, 10.326], [4.276, 3.146, 8.945], [5.539, 1.998, 6.031], [4.389, 0.881, 5.76], [10.458, 5.621, 12.202], [10.456, 8.256, 10.399], [7.768, 1.299, 9.541], [3.386, 0.126, 6.802], [2.504, 2.141, 10.357], [0.496, 4.863, 9.798], [2.026, 5.938, 5.965], [8.608, 9.944, 11.3], [4.697, 8.772, 11.891], [6.81, 3.73, 8.958], [6.88, 1.986, 5.108], [7.811, 8.13, 5.343], [4.512, 8.522, 8.789], [0.859, 4.606, 8.26], [9.608, 1.821, 11.325], [2.871, 2.706, 11.838], [1.22, 8.806, 6.454], [1.083, 4.954, 11.308], [5.028, 5.306, 10.247], [9.922, 4.499, 5.718], [8.8, 5.603, 5.322], [1.813, 5.718, 7.566], [5.887, 7.891, 8.27], [9.374, 6.225, 13.231], [1.479, 3.576, 12.056], [5.868, 9.066, 13.022], [4.932, 5.23, 7.721], [3.539, 5.602, 5.499], [2.003, 9.943, 10.386], [2.955, 1.261, 12.557], [0.9, 5.006, 5.201], [4.892, 9.244, 10.296], [0.76, 9.381, 9.506], [7.897, 7.895, 9.932], [0.741, 0.108, 12.575], [4.967, 3.49, 5.807], [1.839, 7.519, 5.712], [10.181, 6.869, 14.478], [8.409, 1.913, 5.684], [7.998, 6.759, 7.559], [3.024, 1.074, 8.045], [6.189, 5.28, 22.377], [7.301, 3.53, 22.086], [9.534, 10.446, 19.825], [10.022, 0.027, 21.889], [7.735, 7.552, 15.371], [7.631, 1.781, 23.9], [3.374, 5.198, 19.957], [4.822, 1.777, 23.852], [10.021, 3.523, 21.885], [3.525, 0.027, 23.475], [0.922, 3.526, 18.362], [2.053, 0.026, 22.083], [7.302, 0.032, 22.087], [9.488, 6.795, 16.28], [0.937, 1.777, 22.366], [5.55, 3.606, 15.035], [0.939, 8.777, 22.368], [2.38, 8.778, 23.898], [2.38, 1.78, 23.892], [8.777, 3.527, 23.473], [0.939, 5.276, 22.367], [7.221, 1.838, 18.364], [5.923, 1.916, 20.227], [5.079, 8.524, 15.949], [6.19, 8.781, 22.375], [10.041, 8.739, 16.669], [4.608, 6.935, 19.802], [5.622, 0.692, 18.028], [4.773, 0.03, 21.892], [9.804, 7.214, 19.837], [1.76, 1.536, 18.41], [8.776, 0.029, 23.475], [7.633, 5.278, 23.903], [9.371, 0.195, 16.438], [10.074, 1.778, 23.845], [4.823, 5.279, 23.851], [2.051, 7.027, 22.085], [6.186, 1.78, 22.376], [3.153, 7.565, 18.561], [2.934, 2.604, 16.94], [3.525, 7.026, 23.477], [3.523, 3.527, 23.475], [4.611, 0.19, 19.568], [10.02, 7.026, 21.885], [4.823, 8.777, 23.848], [0.735, 8.68, 20.091], [2.38, 5.277, 23.897], [8.615, 8.751, 20.182], [0.282, 5.296, 20.253], [8.779, 7.028, 23.476], [7.633, 8.784, 23.902], [7.399, 10.266, 15.573], [9.95, 3.404, 19.79], [2.376, 8.089, 16.233], [4.772, 7.028, 21.892], [10.075, 5.275, 23.842], [4.772, 3.527, 21.893], [2.052, 3.529, 22.08], [10.075, 8.772, 23.844], [8.14, 3.951, 18.928], [5.344, 8.812, 20.116], [8.651, 1.779, 19.944], [8.263, 0.13, 18.167], [1.434, 8.708, 17.952], [0.676, 1.708, 20.203], [7.301, 7.031, 22.092], [4.561, 3.584, 19.842], [7.594, 3.576, 14.951], [8.251, 2.275, 13.643], [0.481, 1.686, 16.59], [2.726, 3.987, 14.909], [8.336, 5.107, 13.793], [8.364, 6.67, 18.44], [0.361, 2.823, 14.27], [5.476, 3.76, 17.92], [5.498, 6.61, 17.951], [7.655, 5.135, 16.457], [6.028, 5.324, 20.153], [10.497, 4.838, 16.205], [7.061, 5.364, 18.19], [4.109, 3.61, 12.186], [3.918, 7.153, 16.637], [2.866, 10.25, 18.523], [3.367, 2.016, 19.647], [1.088, 3.398, 15.899], [3.114, 5.312, 17.268], [0.34, 10.476, 18.238], [1.745, 5.379, 18.754], [6.568, 8.856, 14.854], [4.211, 4.81, 13.595], [9.671, 0.22, 14.5], [4.117, 3.981, 16.306], [9.96, 1.515, 13.217], [4.431, 5.89, 15.282], [0.471, 6.871, 18.109], [8.701, 7.472, 12.375], [8.05, 2.312, 16.541]]}, "structure_after_r2SCAN": {"cell_angstrom": [10.5, 10.5, 29.0], "elements": "Si O Si Si Si O O O O Si O O Si O O O O O Si O O Si O O Si Si O Si O Si O O O O Si O O Si O Si O O O Si Si O Si Si Si O Si O O O Si O O O O O O O O Si O O O O O Si O O Hf O Hf O O O O O O Hf O O O Hf Hf O Hf O O Hf Hf Hf O O Hf O Hf O O Hf Hf Hf O Hf O O O Hf O O Hf Hf Hf O O O O O O Hf O O Hf O O O O O O O O O O Hf O O Hf Hf O O O O O O O O O O O Ta O Ta O O Ta O O Mg Ta Mg O Ta Ta O O O O", "tags": "0000100111000100000111001101100111011011100001101100001110011011110010002212121222122121222221112111211221222211221221211221112222211111121111111111111111111111111111111", "positions_angstrom": [[8.664, 9.329, 6.091], [10.185, 8.838, 6.03], [7.684, 6.596, 5.944], [7.259, 2.282, 8.37], [8.963, 8.458, 11.026], [2.057, 10.131, 6.012], [5.978, 1.662, 7.576], [2.45, 5.798, 11.269], [4.438, 7.135, 11.889], [2.867, 2.422, 8.853], [9.453, 3.037, 5.097], [3.985, 9.291, 7.487], [4.941, 5.082, 6.117], [10.203, 0.149, 9.233], [10.035, 4.465, 7.346], [1.264, 8.725, 8.076], [8.048, 9.364, 7.611], [1.68, 3.224, 8.143], [7.469, 8.053, 8.411], [3.213, 9.32, 12.467], [3.515, 7.325, 9.31], [2.214, 10.516, 11.934], [6.226, 5.941, 5.601], [8.746, 0.332, 5.481], [5.31, 4.352, 8.995], [3.818, 6.366, 10.571], [8.416, 2.32, 7.255], [9.074, 0.757, 10.258], [4.278, 3.148, 8.944], [5.539, 1.998, 6.031], [4.389, 0.881, 5.76], [10.426, 5.656, 12.184], [10.458, 8.31, 10.384], [7.734, 1.267, 9.515], [3.386, 0.126, 6.802], [2.513, 2.186, 10.37], [0.501, 4.89, 9.792], [2.026, 5.938, 5.965], [8.663, 10.038, 11.278], [4.626, 8.794, 11.868], [6.81, 3.732, 8.966], [6.88, 1.986, 5.108], [7.811, 8.13, 5.343], [4.512, 8.522, 8.789], [0.859, 4.606, 8.26], [9.609, 1.979, 11.149], [2.885, 2.756, 11.853], [1.22, 8.806, 6.454], [1.031, 4.946, 11.31], [4.994, 5.321, 10.238], [9.922, 4.499, 5.718], [8.8, 5.603, 5.322], [1.813, 5.718, 7.566], [5.887, 7.891, 8.27], [9.354, 6.345, 13.181], [1.409, 3.546, 12.046], [5.848, 9.097, 12.902], [4.932, 5.23, 7.721], [3.539, 5.602, 5.499], [2.013, 9.984, 10.362], [3.078, 1.297, 12.528], [0.9, 5.006, 5.201], [4.848, 9.235, 10.284], [0.77, 9.421, 9.484], [7.887, 7.958, 9.932], [0.759, 0.382, 12.474], [4.967, 3.49, 5.807], [1.839, 7.519, 5.712], [10.189, 7.081, 14.351], [8.409, 1.913, 5.684], [7.998, 6.759, 7.559], [3.024, 1.074, 8.045], [5.958, 5.629, 22.194], [7.07, 3.879, 21.904], [9.372, 10.733, 19.64], [9.791, 0.376, 21.706], [7.725, 7.742, 15.326], [7.4, 2.13, 23.718], [3.213, 5.564, 19.761], [4.591, 2.126, 23.67], [9.79, 3.872, 21.702], [3.294, 0.376, 23.293], [0.757, 3.849, 18.199], [1.822, 0.375, 21.901], [7.071, 0.381, 21.905], [9.533, 7.167, 16.17], [0.706, 2.126, 22.183], [5.437, 3.655, 14.962], [0.708, 9.126, 22.186], [2.15, 9.127, 23.716], [2.149, 2.129, 23.709], [8.546, 3.876, 23.291], [0.708, 5.625, 22.184], [7.083, 2.129, 18.196], [5.748, 2.253, 20.044], [5.03, 8.745, 15.772], [5.959, 9.13, 22.192], [10.05, 9.103, 16.484], [4.481, 7.283, 19.605], [5.486, 0.99, 17.854], [4.542, 0.379, 21.71], [9.656, 7.527, 19.632], [1.606, 1.887, 18.246], [8.545, 0.378, 23.293], [7.402, 5.627, 23.72], [9.276, 0.557, 16.276], [9.844, 2.127, 23.663], [4.592, 5.628, 23.669], [1.82, 7.376, 21.902], [5.956, 2.129, 22.194], [3.067, 7.944, 18.355], [2.768, 2.958, 16.744], [3.294, 7.375, 23.294], [3.292, 3.876, 23.293], [4.456, 0.547, 19.392], [9.789, 7.375, 21.702], [4.592, 9.126, 23.666], [0.541, 9.038, 19.929], [2.149, 5.626, 23.715], [8.429, 9.033, 19.921], [0.099, 5.622, 20.069], [8.548, 7.376, 23.294], [7.402, 9.132, 23.72], [7.359, 10.489, 15.364], [9.759, 3.726, 19.609], [2.278, 8.407, 16.034], [4.541, 7.377, 21.71], [9.844, 5.624, 23.659], [4.541, 3.876, 21.711], [1.821, 3.878, 21.898], [9.844, 9.122, 23.662], [7.955, 4.215, 18.733], [5.191, 9.165, 19.972], [8.484, 2.074, 19.776], [8.125, 0.426, 17.985], [1.357, 9.082, 17.759], [0.5, 2.063, 20.039], [7.07, 7.38, 21.91], [4.39, 3.947, 19.65], [7.464, 3.706, 14.745], [8.142, 2.433, 13.395], [0.391, 1.995, 16.428], [2.514, 4.34, 14.72], [8.291, 5.265, 13.736], [8.324, 6.869, 18.147], [0.094, 3.208, 14.196], [5.287, 4.083, 17.759], [5.385, 6.941, 17.769], [7.293, 5.231, 16.252], [5.861, 5.655, 19.983], [10.386, 5.201, 16.16], [6.89, 5.637, 17.949], [4.019, 3.77, 12.235], [3.787, 7.421, 16.447], [2.732, 10.607, 18.342], [3.209, 2.37, 19.463], [0.943, 3.749, 15.773], [3.005, 5.649, 17.075], [0.205, 10.824, 18.091], [1.603, 5.683, 18.549], [6.558, 9.025, 14.731], [3.707, 5.35, 13.275], [9.67, 0.52, 14.356], [4.014, 4.262, 16.049], [9.922, 1.804, 13.062], [4.318, 6.119, 15.063], [0.417, 7.238, 17.965], [8.674, 7.569, 12.329], [8.001, 2.516, 16.355]]}, "run_times": ["melt and quench of 2 cells with the learned potential PET-MAD, 64 runs (169 atoms): 2,224 to 4,476 s each on 4 vCPUs (AMD EPYC, Intel Xeon).", "r²SCAN relaxation, 128 runs (169 atoms): 119 to 1,225 s each on 16 vCPUs (AMD EPYC, Intel Xeon).", "HSE06 single point, 4 runs (169 atoms): 440 to 830 s each on 16 vCPUs (AMD EPYC, Intel Xeon)."]}